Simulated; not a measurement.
{"material": "AlN with Ca on 12.5% of the cation sites and Si on 12.5% of the cation sites, stress-free", "series": ["AlN with 6 X on cation sites and 6 Si on cation sites, in a cell of 48 formula units, stress-free: the element X changes", "AlN with 6 Ca on cation sites and 6 X on cation sites, in a cell of 48 formula units, stress-free: the element X changes", "AlN with n Ca on cation sites and n Si on cation sites, in a cell of 48 formula units, stress-free: the number n changes"], "method": "Plane-wave PAW DFT in our DFT code, with static nuclei, in a neutral periodic cell of 48 formula units, Al36Ca6Si6N48. Structures were searched with the learned potential PET-MAD, which also proposed the steps, and relaxed on r²SCAN+rVV10's forces at the k-point (¼, ¼, ¼). Values in r²SCAN, PBEsol and LDA are each relaxed again in that functional, on its own lattice, and HSE06's are single points on the r²SCAN+rVV10 structures. Energies, gaps and charges are taken on four k-points that include Γ, after a search for lower electronic states, which also tries spin in the main method, and in the others if the gap is narrow. A gap is between the last filled and the first empty level there, a defect's included. The smooth cutoff is centred at 570 eV, or 510 eV in HSE06. The cell's size and c/a are free, and it keeps its hexagonal or cubic shape. The cations are in one fixed quasi-random arrangement. Coordinations are Hoppe's effective ones, with their weighted bond lengths. The layered structure is the wurtzite's own cell, relaxed with each column's mean buckling held at zero, so it needn't be a minimum. Rock salt and zinc blende have a quasi-random arrangement of their own. Two cells' levels are lined up by the mean electrostatic potential at their N atoms. There is no vibrational, surface or interface energy.", "known_errors": ["The checks against measurements give mean differences, for r²SCAN+rVV10 unless another method is named. Our marks were set beforehand. A value's is in brackets, and changes between compositions or stresses have to be within 50% of their size, with 80% going the right way.", "The lattice constant a, against AlScN and GaScN films: 0.8% off on 13 values (mark 1%); the changes are 31% off; 9 of 9 go the right way. This met our marks.", "The ratio c/a, against AlScN, AlBN, GaScN and ZnMgO films: 0.9% off on 20 values (mark 1.5%); the changes are 33% off; 12 of 12 go the right way. This met our marks.", "The HSE06 gap, against AlScN, AlBN, AlYN and ZnMgO films: 12% off on 13 values (mark 10%); the changes are 39% off; 7 of 8 go the right way. This missed our marks.", "The dopant's share past which rock salt is lower than wurtzite, against where it first appears in films: 33% off on 4 values (mark 25%). This missed our marks. It's 49% against 35 to 40% in AlScN, 37% against 58% in ZnMgO, and 19% against 30% in AlCrN.", "Other dopants weren't checked, nor the effects of vacancies or strain.", "VASP's r²SCAN+rVV10 differs by 1% on 7 energies (of 339 meV per formula unit on average).", "In undoped crystals, on 33 energies (of 350 meV per formula unit on average), the differences from the RPA are 3% for r²SCAN+rVV10, 5% for r²SCAN, 9% for PBEsol, 6% for LDA and 4% for HSE06.", "A doped cell's stress-free phases are searched twice, the second time harder. So a lower form may remain.", "Another quasi-random arrangement of the dopants changed 36 energies between phases by 5% on average, and 27 meV per formula unit at most."], "energy_over_the_wurtzite_phase_meV_per_formula_unit": {"layered hexagonal (held flat)": {"r²SCAN+rVV10": 273.6, "r²SCAN": 284.1, "PBEsol": 225.6, "LDA": 221.3, "HSE06": 271.5, "methods_agree_on_the_sign": "yes"}, "rock salt": {"r²SCAN+rVV10": 413.2, "r²SCAN": 455.1, "PBEsol": 303.8, "LDA": 289.9, "HSE06": 412.3, "methods_agree_on_the_sign": "yes"}, "zinc blende": {"r²SCAN+rVV10": 28.4, "r²SCAN": 28.8, "PBEsol": 25.9, "LDA": 26.5, "HSE06": 31.3, "methods_agree_on_the_sign": "yes"}}, "lowest_of_these": {"r²SCAN+rVV10": "wurtzite", "r²SCAN": "wurtzite", "PBEsol": "wurtzite", "LDA": "wurtzite", "HSE06": "wurtzite"}, "changes": {"from": "AlN, stress-free", "the layered hexagonal (held flat) phase's energy over the wurtzite phase's, in meV per formula unit": {"r²SCAN+rVV10": 56.2, "r²SCAN": 56.7, "PBEsol": 40.9, "LDA": 40.1, "HSE06": 55.6, "methods_agree_on_the_sign": "yes"}, "the rock salt phase's energy over the wurtzite phase's, in meV per formula unit": {"r²SCAN+rVV10": 112.3, "r²SCAN": 112.9, "PBEsol": 95.1, "LDA": 95.9, "HSE06": 121.9, "methods_agree_on_the_sign": "yes"}, "the zinc blende phase's energy over the wurtzite phase's, in meV per formula unit": {"r²SCAN+rVV10": -19.5, "r²SCAN": -19.5, "PBEsol": -18.6, "LDA": -18.6, "HSE06": -21.0, "methods_agree_on_the_sign": "yes"}, "the wurtzite phase's gap, in eV": {"r²SCAN+rVV10": -1.89, "r²SCAN": -1.91, "PBEsol": -1.69, "LDA": -1.77, "HSE06": -1.86, "methods_agree_on_the_sign": "yes"}, "the wurtzite phase's last filled and first empty levels, in eV": {"HSE06": [1.22, -0.64]}}, "phases": {"wurtzite": {"search": "PET-MAD relaxed 51 starts, of which 51 kept this phase, and r²SCAN+rVV10 refined 2.", "r²SCAN+rVV10": {"a_A": 3.165, "c_A": 5.048, "c_over_a": 1.595, "mean_u": 0.3829, "least_and_most_buckling_of_a_column_A": [0.2, 0.74], "volume_per_cation_site_A3": 21.89, "by_element": {"Al": {"coordination": 3.8, "bond_A": 1.892, "bader_charge_e": 2.49}, "Si": {"coordination": 3.9, "bond_A": 1.78, "bader_charge_e": 3.13}, "Ca": {"coordination": 4.0, "bond_A": 2.237, "bader_charge_e": 1.42}, "N": {"coordination": 3.5, "bond_A": 1.876, "bader_charge_e": -2.44}}}, "r²SCAN": {"a_A": 3.169, "c_A": 5.055}, "PBEsol": {"a_A": 3.172, "c_A": 5.053}, "LDA": {"a_A": 3.147, "c_A": 5.01}, "gap_eV": {"r²SCAN+rVV10": 3.0, "r²SCAN": 2.99, "PBEsol": 2.42, "LDA": 2.65, "HSE06": 3.77}}, "layered hexagonal (held flat)": {"r²SCAN+rVV10": {"a_A": 3.357, "c_A": 4.227, "c_over_a": 1.259, "mean_u": 0.5, "least_and_most_buckling_of_a_column_A": [0.0, 0.0], "volume_per_cation_site_A3": 20.63, "by_element": {"Al": {"coordination": 4.3, "bond_A": 1.945, "bader_charge_e": 2.51}, "Si": {"coordination": 4.4, "bond_A": 1.849, "bader_charge_e": 3.12}, "Ca": {"coordination": 4.8, "bond_A": 2.224, "bader_charge_e": 1.39}, "N": {"coordination": 4.1, "bond_A": 1.938, "bader_charge_e": -2.45}}}, "r²SCAN": {"a_A": 3.361, "c_A": 4.235}, "PBEsol": {"a_A": 3.368, "c_A": 4.222}, "LDA": {"a_A": 3.342, "c_A": 4.18}, "gap_eV": {"r²SCAN+rVV10": 2.77, "r²SCAN": 2.8, "PBEsol": 2.15, "LDA": 2.3, "HSE06": 3.61}, "last_filled_and_first_empty_levels'_shifts_from_the_wurtzite_phase_eV": {"HSE06": [0.37, 0.2]}}, "rock salt": {"search": "PET-MAD relaxed 51 starts, of which 51 kept this phase, and r²SCAN+rVV10 refined 2.", "r²SCAN+rVV10": {"a_A": 4.141, "volume_per_cation_site_A3": 17.76, "by_element": {"Al": {"coordination": 5.6, "bond_A": 2.037, "bader_charge_e": 2.52}, "Si": {"coordination": 5.4, "bond_A": 1.925, "bader_charge_e": 3.09}, "Ca": {"coordination": 5.9, "bond_A": 2.234, "bader_charge_e": 1.38}, "N": {"coordination": 5.3, "bond_A": 2.028, "bader_charge_e": -2.45}}}, "r²SCAN": {"a_A": 4.148}, "PBEsol": {"a_A": 4.145}, "LDA": {"a_A": 4.109}, "gap_eV": {"r²SCAN+rVV10": 3.06, "r²SCAN": 3.07, "PBEsol": 2.41, "LDA": 2.49, "HSE06": 3.88}, "last_filled_and_first_empty_levels'_shifts_from_the_wurtzite_phase_eV": {"HSE06": [0.46, 0.56]}}, "zinc blende": {"search": "PET-MAD relaxed 51 starts, of which 51 kept this phase, and r²SCAN+rVV10 refined 2.", "r²SCAN+rVV10": {"a_A": 4.44, "volume_per_cation_site_A3": 21.89, "by_element": {"Al": {"coordination": 3.9, "bond_A": 1.898, "bader_charge_e": 2.49}, "Si": {"coordination": 3.9, "bond_A": 1.774, "bader_charge_e": 3.12}, "Ca": {"coordination": 4.0, "bond_A": 2.231, "bader_charge_e": 1.42}, "N": {"coordination": 3.5, "bond_A": 1.88, "bader_charge_e": -2.43}}}, "r²SCAN": {"a_A": 4.446}, "PBEsol": {"a_A": 4.449}, "LDA": {"a_A": 4.413}, "gap_eV": {"r²SCAN+rVV10": 2.67, "r²SCAN": 2.71, "PBEsol": 2.11, "LDA": 2.12, "HSE06": 3.41}, "last_filled_and_first_empty_levels'_shifts_from_the_wurtzite_phase_eV": {"HSE06": [-0.19, -0.56]}}}, "r²SCAN+rVV10_structure_of_the_wurtzite_phase": {"cell_A": [[9.494, 0.0, 0.0], [0.0, 10.963, 0.0], [0.0, 0.0, 10.095]], "fractional_positions": {"Al": "0.9990 0.9906 0.9997; 0.1674 0.2563 0.0020; 0.0001 0.1659 0.2488; 0.1601 0.4143 0.2534; 0.9981 0.9982 0.5009; 0.1607 0.2580 0.4977; 0.9957 0.1687 0.7476; 0.1585 0.4194 0.7415; 0.0011 0.4974 0.9984; 0.9929 0.6625 0.2524; 0.1635 0.9181 0.2522; 0.9974 0.5026 0.5039; 0.1497 0.7486 0.4975; 0.9951 0.6673 0.7495; 0.1561 0.9063 0.7527; 0.3313 0.1706 0.2508; 0.4991 0.4211 0.2426; 0.5012 0.2567 0.4914; 0.3237 0.4992 0.0141; 0.5036 0.7334 0.0046; 0.5069 0.9219 0.2577; 0.5137 0.7473 0.4936; 0.5116 0.9016 0.7496; 0.8344 0.2579 0.9959; 0.6690 0.1666 0.2541; 0.6702 0.9999 0.5038; 0.8336 0.2463 0.5012; 0.6669 0.1740 0.7427; 0.8368 0.4175 0.7463; 0.6778 0.4988 0.0070; 0.8326 0.7478 0.9963; 0.8305 0.9199 0.2578; 0.6686 0.5005 0.4982; 0.8346 0.7518 0.5034; 0.6787 0.6655 0.7460; 0.8399 0.9150 0.7485", "Si": "0.1638 0.7414 0.0074; 0.5015 0.2664 0.0141; 0.3316 0.6601 0.2526; 0.3266 0.4979 0.4949; 0.8377 0.4151 0.2546; 0.6724 0.6631 0.2552", "Ca": "0.3385 0.9960 0.9850; 0.3323 0.9992 0.4968; 0.3310 0.1646 0.7420; 0.5008 0.4181 0.7605; 0.3342 0.6829 0.7491; 0.6695 0.0077 0.9841", "N": "0.9964 0.9993 0.1887; 0.1611 0.2536 0.1907; 0.9983 0.1663 0.4361; 0.1654 0.4277 0.4366; 0.0021 0.0047 0.6907; 0.1370 0.2637 0.6796; 0.0007 0.1640 0.9427; 0.1655 0.4206 0.9395; 0.9889 0.4939 0.1934; 0.1716 0.7395 0.1912; 0.9908 0.6607 0.4356; 0.1382 0.9014 0.4294; 0.9961 0.5043 0.6912; 0.1349 0.7551 0.6768; 0.0083 0.6623 0.9525; 0.1462 0.8858 0.9476; 0.3346 0.9988 0.2196; 0.5066 0.2535 0.1926; 0.3292 0.1991 0.4321; 0.4922 0.4318 0.4342; 0.3328 0.9625 0.7230; 0.5207 0.2446 0.6653; 0.3476 0.2050 0.9640; 0.5007 0.4267 0.9956; 0.3230 0.5061 0.2032; 0.5029 0.7260 0.2011; 0.3296 0.6590 0.4305; 0.5271 0.9025 0.4354; 0.3106 0.4945 0.6601; 0.5352 0.7487 0.6703; 0.3201 0.6630 0.9750; 0.5126 0.8769 0.9302; 0.6702 0.0034 0.2067; 0.8331 0.2637 0.1913; 0.6698 0.1688 0.4375; 0.8353 0.4133 0.4293; 0.6736 0.0032 0.6992; 0.8341 0.2525 0.6896; 0.6538 0.2112 0.9355; 0.8387 0.4205 0.9392; 0.6851 0.5043 0.2023; 0.8211 0.7449 0.1930; 0.6752 0.6615 0.4261; 0.8340 0.9159 0.4459; 0.6926 0.5094 0.6772; 0.8367 0.7510 0.6907; 0.6724 0.6549 0.9414; 0.8545 0.9009 0.9316"}}, "run_times": ["one phase's search with PET-MAD, and its r²SCAN+rVV10 relaxations in our DFT code, 6 runs (96 atoms): 108 to 215 s each on 8 vCPUs (AMD EPYC).", "one route's r²SCAN+rVV10 relaxations and elastic bands in our DFT code, with starts and steps from PET-MAD (96 atoms): 781 s on 8 vCPUs (AMD EPYC).", "r²SCAN+rVV10 single points in our DFT code, with a search for lower electronic states and Bader charges (96 atoms): 271 s on 16 vCPUs (AMD EPYC).", "the phases, bands and saddle relaxed again in r²SCAN, in our DFT code, with steps from PET-MAD (96 atoms): 489 s on 8 vCPUs (AMD EPYC).", "r²SCAN single points in our DFT code, with a search for lower electronic states (96 atoms): 60 s on 16 vCPUs (AMD EPYC).", "the phases, bands and saddle relaxed again in PBEsol, in our DFT code, with steps from PET-MAD (96 atoms): 531 s on 8 vCPUs (AMD EPYC).", "PBEsol single points in our DFT code, with a search for lower electronic states (96 atoms): 47 s on 16 vCPUs (AMD EPYC).", "the phases, bands and saddle relaxed again in LDA, in our DFT code, with steps from PET-MAD (96 atoms): 465 s on 8 vCPUs (AMD EPYC).", "LDA single points in our DFT code, with a search for lower electronic states (96 atoms): 46 s on 16 vCPUs (Intel Xeon).", "HSE06 single points in our DFT code, with a search for lower electronic states (96 atoms): 42 s on one H200."]}